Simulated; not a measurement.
{"formula": "Sc2AsO2", "space_group": "I4/mmm", "property": "electric field gradients and quadrupole couplings", "method": {"name": "r²SCAN", "program": "dft", "known_error": "In our tests on 74 crystals, 83 quadrupole couplings of various elements lay typically 10% from the measured ones, and within 25% four times in five, though small ones can be far off."}, "notes": ["The gradients are for atoms at rest. Vzz is the tensor's principal value of largest size. A coupling is the size of eQVzz/h, for the isotope's tabulated quadrupole moment Q (Stone, IAEA, INDC(NDS)-0833, 2021)."], "caution": "Some of these results are doubtful; see the notes after them.", "structure": {"cell": {"a": 3.551, "c": 12.034}, "sites": [["As", "2a", 0, 0, 0], ["Sc", "4e", 0, 0, 0.3358], ["O", "4d", 0, 0.5, 0.25]], "relaxed_in": "r²SCAN", "starting_structure": "a guess, made by putting other elements into a structure that a learned potential had relaxed, and scaling its cell"}, "values": {"sites": {"As": {"Vzz_1e21_V_per_m2": -28.1, "asymmetry": 0.0, "Vzz_axis": "along c", "isotope": "75As", "quadrupole_coupling_size_MHz": 212, "highest_NQR_line_MHz": 106}, "Sc": {"Vzz_1e21_V_per_m2": 2.77, "asymmetry": 0.0, "isotope": "45Sc", "quadrupole_coupling_size_MHz": 14.7, "highest_NQR_line_MHz": 3.15}, "O": {"Vzz_1e21_V_per_m2": 1.38, "asymmetry": 0.0, "isotope": "17O", "quadrupole_coupling_size_MHz": 0.855, "highest_NQR_line_MHz": 0.257}}}, "ground_state": {"method": "r²SCAN", "program": "dft", "energy_above_hull_meV_per_atom": 193, "magnetic_order": "none"}, "notes_on_the_results": {"notes": ["By Löwdin's projections, As's p orbital along the axis of Vzz holds 1.55 electrons, and the two across it 1.20 each on average. These counts move charge from anions to cations, so they compare only between sites with like neighbours, and to about 0.03 electron. In our tests such counts followed large changes of a gradient, but not always those of about 10%.", "At Sc and O, a coarser mesh of k-points may change the gradient by up to a quarter, or by 0.04 × 10²¹ V/m² where it is small."]}, "run_times": {"this_property": ["r²SCAN single point with electric field gradients (5 atoms, 6,561 k-points): 9 s on 16 vCPUs (AMD EPYC).", "r²SCAN single point with electric field gradients (5 atoms, 2,700 k-points): 14 s on 4 vCPUs (AMD EPYC).", "r²SCAN single point (5 atoms, 1,125 k-points): 8 s on 4 vCPUs (AMD EPYC).", "Together these used 3.9 vCPU-minutes."]}}